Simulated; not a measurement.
{"formula": "Cs2RbTlI4", "space_group": "P2/m", "property": "refractive index and optical absorption", "method": {"name": "r²SCAN+rVV10 by independent particles, moved to HSE06's gap, without excitons, local fields, phonons or spin–orbit coupling", "program": "dft", "known_error": "In our tests on 54 crystals with direct gaps over 1.2 eV, it missed the refractive index measured below the gap by 3% on average, while Abbe numbers were about a quarter too high, and absorption near the edge was often only half the measured."}, "notes": ["If p, d or f levels of Tl and I form a band edge, spin–orbit coupling mixes them, which can brighten a weak or forbidden transition, though not one that parity forbids, and can shrink the spread between polarisations.", "The onsets share the error of HSE06's gap. In our tests on ten halides of Tl or Pb, HSE06 without spin–orbit coupling missed the measured gap by 0.3 eV on average, either way.", "In our tests on five halides of Tl or Pb, HSE06's gap with the coupling was 0.4 to 1.0 eV narrower than the measured one.", "Coordinates of k are in the reciprocal axes of the conventional cell.", "The remaining notes are on the crystal's structure and ground state.", "Without spin–orbit coupling, the gap in r²SCAN+rVV10 of a halide of Tl or Pb is typically about 10% too narrow.", "With spin–orbit coupling a gap in r²SCAN+rVV10 is usually too narrow, so it needn't be nearer the real one than the gap without."], "caution": "Some of these results are doubtful; see the notes after them.", "structure": {"cell": {"a": 9.034, "b": 5.214, "c": 9.09, "beta": 109.3}, "sites": [["Cs", "1a", 0, 0, 0], ["Cs", "1e", 0.5, 0.5, 0], ["Rb", "1f", 0, 0.5, 0.5], ["Tl", "1g", 0.5, 0, 0.5], ["I", "2m", 0.2495, 0, 0.7301], ["I", "2n", 0.2633, 0.5, 0.2732]], "relaxed_in": "r²SCAN+rVV10", "starting_structure": "a calculated one from the Alexandria database"}, "values": {"refractive_index_at_long_wavelengths": 1.84, "electronic_permittivity": 3.38, "refractive_index_at_589_nm": 1.9, "refractive_index_at_589_nm_by_polarisation": {"at 36° from c": 1.89, "at 17° from a": 1.9, "along b": 1.9}, "birefringence_at_long_wavelengths": 0.011, "birefringence_at_589_nm": 0.014, "abbe_number": 20, "onset_of_direct_absorption_at_1_per_μm_eV": 4.36, "onset_above_band_gap_eV": 0.14, "onset_of_direct_absorption_at_10_per_μm_eV": 4.81, "direct_absorption_at_589_nm_per_μm": 0, "efficiency_of_an_ideal_solar_cell_0.5_μm_thick_by_direct_absorption_percent": 0.0}, "ground_state": {"method": "r²SCAN+rVV10", "program": "dft", "energy_above_hull_meV_per_atom": 34, "magnetic_order": "none"}, "notes_on_the_results": {"notes": ["Every transition is moved up by 0.45 eV, which makes the least direct gap 4.32 eV, as in HSE06. The band gap in HSE06 is 4.22 eV, and without phonons nothing is absorbed between the two.", "The transition across r²SCAN+rVV10's least direct gap, at the zone-boundary point k = (0, 0, 0.5), is weak: its Kane energy 2|p|²/m is 0.92 eV, as a mean over polarisations. The first transition at that point whose mean Kane energy is 1 eV or more lies 0.49 eV higher.", "Some polarisation reaches 1 per μm at 4.33 eV, and at 4.57 eV all of them do, a spread of 0.25 eV. The first polarisation lies at 48° from c and the last along b, 90° apart.", "Up to 11 eV, the mean ε₂, smoothed by 0.1 eV, has peaks of 6.9 at 5.7 eV and 3.5 at 8.0 eV.", "Spin–orbit coupling, which is left out, narrows the least direct gap by 0.41 eV, and may move the onsets by as much."]}, "run_times": {"this_property": ["HSE06 single point with band energies (8 atoms, 12 k-points, bands at 6 k-points): 15 s on 16 vCPUs (Intel Xeon).", "r²SCAN+rVV10 single point with independent-particle optics (8 atoms, 48 k-points, 120 bands, k·p interpolation between the k-points): 1.7 min on 4 vCPUs (Intel Xeon).", "r²SCAN+rVV10 single point with independent-particle optics (8 atoms, 48 k-points, 1 k-point for the optics, 29 empty bands): 46 s on 4 vCPUs (Intel Xeon).", "Together these used 14 vCPU-minutes."]}}